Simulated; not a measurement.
{"formula": "FeNi", "space_group": "P4/mmm", "property": "Raman spectrum", "method": {"name": "harmonic modes at Γ, from force constants by displacements in r²SCAN", "program": "The DFT code, with our own scripts for the modes and their symmetries", "known_error": "In our tests on 8 metals, half of 23 measured Raman lines were met within 2.1%, but three were 13 to 15% off."}, "notes": ["Scattering by magnons is left out.", "The k-points can move a metal's low modes far: in our tests a denser mesh raised one by half in one metal, and made a large imaginary one real in another.", "The remaining notes are on the crystal's structure and ground state.", "r²SCAN can give a metal moments that are too large, or that the real one lacks, and can choose the wrong order."], "values": {"lines_allowed_by_symmetry": 0, "strongest_line_cm-1": null, "strongest_line_percent_of_area": null, "strongest_line_efficiency_1e-9_per_cm_per_sr": 0, "total_efficiency_1e-9_per_cm_per_sr": 0, "lines": [], "optical_modes_by_where_symmetry_allows_them": {"infrared": "A2u + Eu"}}, "structure": {"cell": {"a": 2.513, "c": 3.533}, "sites": [["Fe", "1a", 0, 0, 0], ["Ni", "1d", 0.5, 0.5, 0.5]], "relaxed_in": "r²SCAN", "starting_structure": "a measured one from the Crystallography Open Database"}, "ground_state": {"method": "r²SCAN", "program": "dft", "energy_above_hull_meV_per_atom": 0, "magnetic_order": "ferromagnetic"}, "notes_on_the_results": {"notes": ["There is no first-order Raman line. Weaker scattering by pairs of phonons isn't calculated.", "A separate calculation of its harmonic spectrum, by frozen waves, found no imaginary mode at its own wavevectors."]}, "run_times": {"this_property": ["r²SCAN finite-difference Γ-point phonons with their ground state (2 atoms, 8,788 k-points, spin-polarised): 52 s on 16 vCPUs (Intel Xeon)."]}}